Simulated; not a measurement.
{"material": "amorphous Ta₆₉Ti₃₁ oxide", "family": "optical oxide films and glasses", "design": {"base": "Ta", "second": "Ti", "second_percent": 31, "third": null, "third_percent": 0, "fourth": null, "fourth_percent": 0}, "nominal_atomic_percent": {"O": 70.1, "Ta": 20.63, "Ti": 9.27}, "method": "One cell of this glass, which learned potentials quenched from the melt and DFT then relaxed. One cell's values scatter about the glass's. Springs kept the hot anions from pairing. So fast a quench leaves more disorder than a real glass has, and the composition may really crystallise or unmix. VASP then calculated the cells in r²SCAN+rVV10 at one k-point, without spin. A cell counts as relaxed if no force is over 0.15 eV/Å. A learned potential proposes how the ions follow a strain or a field, and directions in which it slides are pinned. That can leave one cell's modulus a fifth too high. The moduli are Voigt's averages, an upper bound. Neighbours are counted within 1.32 times the cation's usual distance to its three nearest anions, and their means are over the cations. The mean bond length averages each kind of bond's median. The formation energy is from the elements' crystals and molecules, whose runs had their own cutoff and k-meshes, with no correction. The electrons' responses are plain r²SCAN's. The spectrum is of independent electrons on a finer mesh, with the empty bands raised by HSE06's shift. Tauc's line is fitted where α is 30,000 to 200,000 per cm, and no gap is given where it ends well below the cells' lowest transitions. The index is at 633 nm, from ε∞ in a finite field, with that spectrum's dispersion.", "check_against_measurements": {"summary": "Against measurements on dense films and bulk glasses of oxides and oxynitrides, this method's mean error, and its root-mean-square error in a change, were: density 1% low and 5% (45 cases); Young's modulus 18% low and 21% (29 cases); index 1% high and 3% (34 cases); dielectric constant κ 3% low and 37% (76 cases); Tauc gap 13% low and 23% (31 cases, and 1 with no value). Over amorphous materials of all sorts, they were 1% high and 2% for 50 bond lengths, and 1% high and 13% for 53 coordination numbers. No formation energy or thermal conductivity was compared.", "properties": {"density": {"bar": "met", "least_change_taken_as_resolved": "12%"}, "Young's modulus": {"bar": "missed, with an error in a change of 21% (23% among films), against a bar of 11% and 64% for predicting no change", "least_change_taken_as_resolved": "26%"}, "refractive index": {"bar": "missed, with an error in a change of 4.1% among films, against a bar of 3.5% and 19% for predicting no change", "least_change_taken_as_resolved": "7%"}, "dielectric constant κ": {"bar": "missed, with an error in a change of 37% (45% among films), against a bar of 15% and 90% for predicting no change", "least_change_taken_as_resolved": "57%"}, "Tauc gap": {"bar": "missed, with an error in a change of 23%, against a bar of 9% and 39% for predicting no change", "least_change_taken_as_resolved": "26%"}, "mean bond length": {"bar": "missed, with an error in a change of 2.7% among films, against a bar of 2% and 22% for predicting no change", "least_change_taken_as_resolved": "4%"}, "mean coordination number": {"bar": "missed, with an error in a change of 13% (15% among films), against a bar of 10% and 69% for predicting no change", "least_change_taken_as_resolved": "17%"}}}, "atoms_in_the_cell": {"O": 68, "Ta": 20, "Ti": 9}, "density_g_per_cm3": 6.607, "youngs_modulus_gpa": 97.561, "mean_coordination": 5.793, "mean_bond_length_angstrom": 1.964, "formation_energy_ev_per_atom": -3.09, "bulk_modulus_gpa": 91.647, "shear_modulus_gpa": 36.883, "failures": [], "structure_from_the_learned_potential": {"cubic_cell_side_angstrom": 10.908, "positions_angstrom": {"O": [[3.202, 7.94, 8.34], [7.396, 9.27, 5.005], [1.347, 0.503, 9.6], [7.612, 5.021, 9.368], [3.147, 6.897, 2.874], [6.93, 4.774, 1.196], [3.896, 9.116, 10.636], [9.703, 7.167, 1.665], [10.868, 3.337, 10.199], [6.028, 7.214, 5.578], [0.688, 2.626, 2.767], [6.964, 7.323, 1.795], [10.218, 10.103, 5.085], [2.504, 10.53, 1.453], [3.46, 2.435, 7.595], [5.575, 6.666, 8.233], [5.27, 0.285, 4.072], [3.445, 6.874, 5.798], [4.245, 6.688, 0.619], [3.772, 4.022, 0.699], [8.806, 2.565, 1.085], [9.827, 4.64, 2.791], [8.622, 2.444, 9.286], [1.029, 4.69, 0.848], [0.392, 1.988, 7.988], [2.661, 4.43, 2.938], [6.507, 9.212, 10.139], [8.985, 2.222, 6.681], [5.106, 0.252, 1.098], [0.011, 1.25, 0.578], [6.708, 0.468, 9.069], [8.529, 8.3, 7.628], [9.292, 4.913, 0.455], [9.476, 7.282, 5.206], [0.667, 4.488, 7.815], [9.943, 4.458, 5.636], [9.024, 8.623, 10.16], [4.071, 10.596, 8.477], [7.657, 5.72, 6.522], [2.517, 5.73, 9.869], [2.36, 9.365, 3.819], [7.936, 1.106, 4.222], [5.915, 1.289, 6.37], [4.404, 9.398, 5.817], [1.641, 3.37, 5.427], [10.724, 6.564, 9.668], [4.722, 9.035, 2.689], [6.154, 2.744, 10.603], [7.94, 10.885, 6.929], [1.2, 8.95, 10.123], [9.38, 10.895, 9.145], [3.867, 1.422, 10.2], [6.389, 3.227, 7.816], [6.143, 9.173, 7.478], [1.616, 7.176, 0.806], [2.346, 0.748, 4.167], [4.179, 2.701, 4.739], [6.598, 3.498, 4.92], [0.86, 6.271, 4.235], [7.967, 5.777, 3.838], [1.93, 0.082, 6.872], [5.999, 2.46, 2.303], [5.34, 5.794, 3.358], [1.281, 8.578, 5.816], [5.082, 4.843, 6.432], [0.026, 1.42, 5.376], [3.488, 1.801, 2.353], [10.758, 9.564, 1.253]], "Ta": [[10.516, 8.006, 0.169], [3.675, 10.688, 2.911], [5.084, 10.525, 10.194], [4.577, 7.846, 7.095], [8.309, 5.877, 1.893], [2.678, 5.573, 1.344], [10.445, 1.483, 9.586], [4.841, 2.93, 6.482], [10.495, 3.367, 1.393], [6.341, 5.407, 4.89], [2.345, 2.786, 3.735], [7.77, 3.68, 10.736], [1.184, 10.42, 5.269], [2.227, 7.496, 4.551], [4.619, 2.366, 0.784], [0.061, 3.085, 6.448], [7.888, 9.614, 8.867], [0.801, 5.035, 9.582], [6.075, 10.287, 5.833], [5.117, 7.306, 2.165]], "Ti": [[9.127, 0.637, 5.499], [2.716, 7.823, 10.165], [1.082, 10.562, 0.423], [6.603, 5.208, 7.911], [10.018, 5.724, 4.424], [2.741, 0.839, 8.366], [7.968, 7.739, 6.021], [6.284, 1.935, 3.913], [7.549, 1.726, 7.878]]}}, "structure_relaxed_by_dft": {"cubic_cell_side_angstrom": 10.89, "positions_angstrom": {"O": [[3.212, 7.905, 8.33], [7.401, 9.238, 4.984], [1.333, 0.486, 9.59], [7.668, 5.027, 9.345], [3.159, 6.905, 2.836], [6.913, 4.758, 1.197], [3.863, 9.114, 10.622], [9.72, 7.139, 1.706], [10.799, 3.325, 10.181], [6.025, 7.213, 5.599], [0.688, 2.628, 2.792], [6.958, 7.324, 1.732], [10.195, 10.07, 4.987], [2.467, 10.484, 1.477], [3.446, 2.436, 7.593], [5.614, 6.669, 8.248], [5.264, 0.299, 4.088], [3.443, 6.866, 5.783], [4.213, 6.689, 0.571], [3.758, 4.028, 0.687], [8.764, 2.546, 1.082], [9.75, 4.596, 2.794], [8.594, 2.423, 9.27], [1.018, 4.649, 0.845], [0.421, 1.964, 7.979], [2.663, 4.436, 2.94], [6.468, 9.169, 10.136], [8.989, 2.199, 6.683], [5.058, 0.26, 1.112], [0.026, 1.271, 0.581], [6.688, 0.457, 9.063], [8.542, 8.28, 7.618], [9.285, 4.905, 0.452], [9.526, 7.268, 5.222], [0.605, 4.474, 7.814], [9.923, 4.434, 5.592], [8.978, 8.595, 10.18], [4.072, 10.587, 8.461], [7.671, 5.709, 6.496], [2.468, 5.72, 9.86], [2.408, 9.354, 3.837], [7.897, 1.089, 4.248], [5.922, 1.295, 6.392], [4.416, 9.391, 5.834], [1.647, 3.364, 5.445], [10.654, 6.576, 9.644], [4.746, 9.043, 2.669], [6.129, 2.746, 10.558], [7.934, 10.852, 6.905], [1.174, 8.937, 10.111], [9.355, 10.857, 9.128], [3.813, 1.418, 10.196], [6.394, 3.238, 7.807], [6.147, 9.171, 7.484], [1.564, 7.152, 0.808], [2.355, 0.755, 4.161], [4.199, 2.704, 4.73], [6.602, 3.505, 4.913], [0.872, 6.238, 4.157], [7.965, 5.847, 3.845], [1.943, 0.054, 6.865], [5.992, 2.461, 2.286], [5.354, 5.838, 3.349], [1.246, 8.54, 5.785], [5.092, 4.855, 6.424], [0.052, 1.376, 5.402], [3.47, 1.815, 2.344], [10.699, 9.568, 1.258]], "Ta": [[10.5, 7.986, 0.19], [3.694, 10.691, 2.889], [5.075, 10.505, 10.166], [4.604, 7.829, 7.07], [8.288, 5.88, 1.889], [2.664, 5.568, 1.343], [10.416, 1.481, 9.56], [4.843, 2.941, 6.497], [10.47, 3.341, 1.397], [6.34, 5.416, 4.887], [2.354, 2.786, 3.749], [7.759, 3.667, 10.712], [1.193, 10.406, 5.247], [2.222, 7.481, 4.534], [4.603, 2.368, 0.77], [0.055, 3.087, 6.451], [7.867, 9.57, 8.872], [0.741, 5.039, 9.59], [6.095, 10.28, 5.812], [5.112, 7.318, 2.115]], "Ti": [[9.132, 0.598, 5.471], [2.705, 7.807, 10.129], [1.062, 10.543, 0.433], [6.636, 5.224, 7.919], [10.013, 5.718, 4.392], [2.72, 0.838, 8.36], [8.003, 7.72, 6.01], [6.268, 1.954, 3.906], [7.536, 1.709, 7.851]]}}, "run_times": ["melt and quench on the learned potential PET-MAD-S 1.6, 3 runs (97 atoms): 3,401 to 7,222 s each on 4 vCPUs (AMD EPYC, Intel Xeon).", "r²SCAN+rVV10 relaxation in VASP, 6 runs (97 atoms): 740 to 2,832 s each on 16 vCPUs (AMD EPYC, Intel Xeon).", "r²SCAN response to a field in VASP, 4 runs (97 atoms): 2,184 to 2,732 s each on 16 vCPUs (AMD EPYC).", "r²SCAN response to a field in VASP (again, by damped steps, as the Born charges had missed their sum rule) (97 atoms): 1,974 s on 16 vCPUs (Intel Xeon).", "r²SCAN+rVV10 force constants in VASP, 4 runs (97 atoms): 536 to 880 s each on 16 vCPUs (AMD EPYC, Intel Xeon).", "r²SCAN+rVV10 elastic constants in VASP, 5 runs (97 atoms): 942 to 1,656 s each on 16 vCPUs (AMD EPYC, Intel Xeon).", "HSE06 levels in VASP, 4 runs (97 atoms): 208 to 410 s each on 16 vCPUs (AMD EPYC, Intel Xeon).", "r²SCAN optical spectrum in VASP, 4 runs (97 atoms): 581 to 1,254 s each on 16 vCPUs (AMD EPYC).", "melt and quench on the learned potential PET-MAD-S 1.6 (with VASP's single points, to correct its pressure), 3 runs (97 atoms): 4,933 to 11,168 s each on 4 vCPUs (AMD EPYC).", "r²SCAN+rVV10 elastic constants in VASP, with no result: 1,312 s on 16 vCPUs (AMD EPYC)."]}